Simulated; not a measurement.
{"formula": "Zr4Zn2S", "space_group": "C2/m", "property": "relaxed structure and formation energy", "method": {"name": "r²SCAN", "program": "dft", "known_error": "On alloys and other crystals with few anions or none in our tests, it missed measured formation enthalpies by 0.05 eV per atom and volumes by 1.5% on average. Its competing phases and elements may have used any of our builds. Put on one zero, their energies agreed within 0.13 meV per atom in nine of ten, but about one magnetic run in fifty ended in another state."}, "notes": ["A learned potential took the relaxation's first steps, and DFT finished it. No distortion of lower symmetry was looked for, except any that an order of spins or orbitals brings, so the crystal may be unstable against one.", "The hull is built from a list of measured and predicted phases of these elements, in the same method. Most of those were relaxed by a learned potential and then loosely by DFT, which in a few left the potential's cell as it was.", "In our tests the cohesive energies of 22 transition metals missed by 0.4 eV per atom on average, and a compound carries its elements' errors in proportion.", "The states at the Fermi level are averaged over about 0.1 eV.", "A label such as Zr1 counts that element's sites, in the structure's order.", "Our list of phases has no other structure of this formula, so none was compared."], "values": {"formation_energy_eV_per_atom": -0.693, "energy_above_hull_meV_per_atom": 33, "cohesive_energy_eV_per_atom": 4.79, "band_gap_eV": 0.0, "states_at_fermi_level_per_eV_per_atom": 0.87, "unenhanced_sommerfeld_coefficient_mJ_per_K2_per_mol_of_atoms": 2.06, "density_g_per_cm3": 6.45, "volume_Å3_per_atom": 19.41, "magnetic_order": "none", "dimensions_of_bonding": 3, "is_polar": false, "nearest_neighbours_Å": {"Zn–Zn": 2.48, "Zr–S": 2.51}, "neighbours": {"Zr1": "1 S at 2.53 Å, 5 Zn (2 at 2.84, 2 at 2.92 and 1 at 3.25 Å) and 11 Zr at 3.43 to 3.78 Å", "Zr2": "2 S at 2.51 Å, 3 Zn (2 at 2.73 and 1 at 3.08 Å) and 11 Zr at 3.21 to 3.78 Å", "Zn": "1 Zn at 2.48 Å and 8 Zr at 2.73 to 3.25 Å", "S": "6 Zr (4 at 2.51 and 2 at 2.53 Å) [SZr₆ octahedron, angles 83 to 97°]"}, "lowest_mixture_of_other_formulas": [{"formula": "ZrZn", "space_group": "Pm-3m", "share_of_atoms": 0.476, "formation_energy_eV_per_atom": -0.322, "structure_is_from": "the Materials Project"}, {"formula": "Zr6ZnS2", "space_group": "Pnnm", "share_of_atoms": 0.429, "formation_energy_eV_per_atom": -0.921, "structure_is_by_analogy": true}, {"formula": "ZrS", "space_group": "P-6m2", "share_of_atoms": 0.095, "formation_energy_eV_per_atom": -1.859, "structure_is_by_analogy": true}], "energy_above_that_mixture_meV_per_atom": 33}, "structure": {"cell": {"a": 10.921, "b": 3.77, "c": 7.939, "beta": 123.76}, "sites": [["Zr", "4i", 0.0923, 0, 0.3717], ["Zr", "4i", 0.323, 0, 0.9152], ["Zn", "4i", 0.376, 0, 0.339], ["S", "2a", 0, 0, 0]], "relaxed_in": "r²SCAN", "before_relaxation": {"source": "a calculated one from the Alexandria database", "space_group": "C2/m", "cell": {"a": 10.86, "b": 3.809, "c": 7.961, "beta": 123.43}, "sites": [["Zr", "4i", 0.092, 0, 0.3697], ["Zr", "4i", 0.3228, 0, 0.9167], ["Zn", "4i", 0.3742, 0, 0.3403], ["S", "2a", 0, 0, 0]]}}, "notes_on_the_results": {"notes": ["The formation energy is relative to ω-Zr (lower in r²SCAN than its usual form), hcp Zn and orthorhombic S₈.", "No lower state came from starting with parallel or opposed spins. The first, coarse run had moments, which died in the relaxation."]}, "run_times": {"relaxation_and_ground_state": ["The learned potential PET-MAD, first guess at the structure, which DFT may not use (7 atoms): 11 s on 4 vCPUs (Intel Xeon).", "r²SCAN single point, 15 runs: from 8 s (7 atoms, 288 k-points, light settings) to 64 s (7 atoms, 240 k-points, spin-polarised, light settings) on 4 vCPUs, summing to 6.9 min.", "r²SCAN single point, 2 runs: 11 s (14 atoms, 144 k-points, spin-polarised, light settings) and 11 s (7 atoms, 756 k-points) on 16 vCPUs (AMD EPYC).", "r²SCAN relaxation (7 atoms, 288 k-points, spin-polarised, 10 steps): 5 s on one H100 GPU.", "r²SCAN relaxation (7 atoms, 288 k-points, spin-polarised, 10 steps): 21 s on 16 vCPUs (AMD EPYC).", "r²SCAN single point with band energies (7 atoms, 375 k-points, bands at 429 k-points): 27 s on 4 vCPUs (Intel Xeon Platinum 8488C).", "Together these used 42 vCPU-minutes and 5 s of an H100."]}}